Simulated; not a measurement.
{"material": "Hf0.5Zr0.5O2 with N on 3.12% of the anion sites and compensating vacancies on 1.56% of the O sites, as a (001) film at 0% biaxial strain", "series": ["Fluorite oxides with 2 N on anion sites and 1 anion vacancy, in a cell of 32 formula units, as a (001) film at 0% strain: the host changes", "Hf0.5Zr0.5O2 with 2 N on anion sites and 1 anion vacancy, in a cell of 32 formula units, as a (001) film: the strain changes"], "method": "Plane-wave PAW DFT in our DFT code, with static nuclei, in a neutral periodic cell of 32 formula units, Hf16Zr16O61N2. Structures were searched with the learned potential PET-MAD, which also proposed the steps, and relaxed on r²SCAN+rVV10's forces at the k-point (¼, ¼, ¼). Values in r²SCAN, PBEsol and LDA are each relaxed again in that functional, on its own lattice, and HSE06's are single points on the r²SCAN+rVV10 structures. Energies, gaps and charges are taken on four k-points that include Γ, after a search for lower electronic states, which also tries spin in the main method, and in the others if the gap is narrow. A gap is between the last filled and the first empty level there, a defect's included. The smooth cutoff is centred at 570 eV, or 510 eV in HSE06. The film is a bulk cell with no surfaces, whose plane is held at this strain from the same composition's stress-free polar phase (positive is tensile). It can stretch and shear out of that plane. The polar phase's long axis is a, its polar and spacer layers alternate along b, and its polar axis is c. Space groups are those of the pure oxides. Each phase was tested for a plateau by relaxing its atoms further, towards 0.001 eV/Å, and then its cell if they moved, and any fall of over 0.5 meV per formula unit was kept. The cations are in one fixed quasi-random arrangement. Coordinations are Hoppe's effective ones, with their weighted bond lengths. PET-MAD tried each compensating vacancy or guest anion on each site in turn, separately in each stress-free phase. The search for the tetragonal phase leans against forms in which Hf and Zr lose their eighth bond, and of two searches for a sevenfold phase, one that keeps it whole is preferred to one that half collapses. Each rival phase is clamped to the same plane, in the lowest of the orientations that fit it best. The polar phase has the film's named orientation, and is listed again in its own lowest one, which is the fair match for its rivals. Lattices are in the first one's axes. The orientations that are tried follow the pure phase's shape and symmetry, so with dopants or vacancies an untried one can lie lower. The other methods keep the main one's orientations, which needn't be their lowest, as the functionals differ in how far they favour a denser one. A phase that wasn't found may last in an orientation that fits less well. Two cells' levels are lined up by the mean electrostatic potential at their O atoms. There is no vibrational, surface or interface energy.", "known_errors": ["The checks against measurements give mean differences, for r²SCAN+rVV10 unless another method is named. Our marks were set beforehand. A value's is in brackets, and changes between compositions or stresses have to be within 50% of their size, with 80% going the right way.", "The polar phase's lattice constants, against measured ones of HfO2 with Ce, Y or Zr and of ZrO2: 0.6% off on 16 values (mark 1%). This met our marks.", "The HSE06 gap, against a film of Hf0.5Zr0.5O2: 6% too high on 1 value (mark 10%). This met our marks.", "The tetragonal phase's energy over the monoclinic's at 0 K, against the heats of that change in hot HfO2 and ZrO2: 28% too high on 2 values (mark 30%); the change is 98% off. This missed our marks.", "Whether the dopants with which one lab found a high remanent polarisation (Y, La, Sr, Ba, Nd, Sm and Er) favour polar over monoclinic HfO2, at 6.25%, more than those with a low one (Al, Ga, In, Mg, Co and Ni): 42 of 42 pairs go the right way. This met our marks. The order within either group wasn't tested.", "Which way HfO2's phases move with more Y, Sr, Ba, Mg or Ce, against experiment: 5 of 6 go the right way. This met our marks. The wrong one is Mg's.", "Other dopants weren't checked, nor the effects of vacancies or strain.", "VASP's r²SCAN+rVV10 differs by 6% on 23 energies (of 36 meV per formula unit on average).", "In undoped crystals, on 33 energies (of 47 meV per formula unit on average), the differences from the RPA are 6% for r²SCAN+rVV10, 33% for r²SCAN, 13% for PBEsol, 35% for LDA and 50% for HSE06.", "A doped cell's stress-free phases are searched twice, the second time harder. So a lower form may remain.", "Another quasi-random arrangement of the dopants changed 84 energies between phases by 24% on average, and 28 meV per formula unit at most."], "energy_over_the_polar_phase_meV_per_formula_unit": {"monoclinic (P2₁/c)": {"r²SCAN+rVV10": -42.5, "r²SCAN": -56.7, "PBEsol": -57.1, "LDA": -46.7, "HSE06": -64.0, "methods_agree_on_the_sign": "yes"}, "antipolar orthorhombic (Pbca)": {"r²SCAN+rVV10": -11.8, "r²SCAN": -8.8, "PBEsol": -9.6, "LDA": -11.4, "HSE06": -6.9, "methods_agree_on_the_sign": "yes"}, "tetragonal (P4₂/nmc)": {"r²SCAN+rVV10": 35.0, "r²SCAN": 36.2, "PBEsol": 35.5, "LDA": 28.3, "HSE06": 37.4, "methods_agree_on_the_sign": "yes"}, "best-oriented polar": {"r²SCAN+rVV10": 0.0, "r²SCAN": 0.0, "PBEsol": 0.0, "LDA": 0.0, "HSE06": 0.0, "methods_agree_on_the_sign": "too close to tell"}}, "lowest_of_these": {"r²SCAN+rVV10": "monoclinic", "r²SCAN": "monoclinic", "PBEsol": "monoclinic", "LDA": "monoclinic", "HSE06": "monoclinic"}, "changes": {"from": "Hf0.5Zr0.5O2 with N on 3.12% of the anion sites and compensating vacancies on 1.56% of the O sites, stress-free", "the monoclinic (P2₁/c) phase's energy over that of the polar phase in the film's named orientation, in meV per formula unit": {"r²SCAN+rVV10": 6.4, "r²SCAN": 8.7, "PBEsol": 6.9, "LDA": 6.0, "HSE06": 11.9, "methods_agree_on_the_sign": "yes"}, "the antipolar orthorhombic (Pbca) phase's energy over that of the polar phase in the film's named orientation, in meV per formula unit": {"r²SCAN+rVV10": 1.0, "r²SCAN": 1.1, "PBEsol": 0.9, "LDA": 0.8, "HSE06": 0.4, "methods_agree_on_the_sign": "too close to tell"}, "the tetragonal (P4₂/nmc) phase's energy over that of the polar phase in the film's named orientation, in meV per formula unit": {"r²SCAN+rVV10": 5.9, "r²SCAN": 2.9, "PBEsol": 5.8, "LDA": 12.2, "HSE06": 4.3, "methods_agree_on_the_sign": "yes"}, "the polar phase's gap, in eV": {"r²SCAN+rVV10": 0.0, "r²SCAN": 0.0, "PBEsol": -0.01, "LDA": 0.0, "HSE06": 0.0, "methods_agree_on_the_sign": "too close to tell"}, "the polar phase's last filled and first empty levels, in eV": {"HSE06": [0.0, 0.0]}}, "phases": {"polar orthorhombic (Pca2₁)": {"search": "PET-MAD relaxed 17 starts, of which 17 kept this phase, and r²SCAN+rVV10 refined 1.", "r²SCAN+rVV10": {"a_b_c_A": [5.247, 5.042, 5.082], "angles_deg": [90.0, 89.8, 90.0], "volume_per_cation_site_A3": 33.61, "by_element": {"Hf": {"coordination": 6.7, "bond_A": 2.134, "bader_charge_e": 2.72}, "Zr": {"coordination": 6.6, "bond_A": 2.144, "bader_charge_e": 2.67}, "O": {"coordination": 3.4, "bond_A": 2.138, "bader_charge_e": -1.36}, "N": {"coordination": 3.8, "bond_A": 2.131, "bader_charge_e": -1.71}}, "mean_anion_shifts_from_fluorite_A": {"tetragonal_along_a": 0.34, "polar_along_c": 0.274, "antipolar_along_c": 0.269}, "mean_stress_in_the_plane_GPa": 0.0, "rms_shift_from_the_pure_phase_A": 0.08}, "r²SCAN": {"a_b_c_A": [5.262, 5.053, 5.095], "angles_deg": [90.0, 89.8, 90.0]}, "PBEsol": {"a_b_c_A": [5.239, 5.036, 5.074], "angles_deg": [90.0, 89.8, 90.0]}, "LDA": {"a_b_c_A": [5.194, 4.999, 5.032], "angles_deg": [90.0, 89.8, 90.0]}, "gap_eV": {"r²SCAN+rVV10": 3.68, "r²SCAN": 3.73, "PBEsol": 3.3, "LDA": 3.28, "HSE06": 4.65}, "lowest_sites_found": [{"what": "N", "bonded_sites": ["Hf", "Zr", "Zr", "Zr"], "nearest_vacancy_A": 4.2}, {"what": "N", "bonded_sites": ["Hf", "Hf", "Hf", "Zr"], "nearest_vacancy_A": 2.5}, {"what": "anion vacancy", "bonded_sites": ["Hf", "Zr", "Zr"]}]}, "monoclinic (P2₁/c)": {"search": "PET-MAD relaxed 20 starts, of which 20 kept this phase, and r²SCAN+rVV10 refined 2.", "r²SCAN+rVV10": {"a_b_c_A": [5.247, 5.042, 5.281], "angles_deg": [98.8, 90.1, 90.0], "volume_per_cation_site_A3": 34.52, "by_element": {"Hf": {"coordination": 6.6, "bond_A": 2.124, "bader_charge_e": 2.7}, "Zr": {"coordination": 6.7, "bond_A": 2.141, "bader_charge_e": 2.67}, "O": {"coordination": 3.4, "bond_A": 2.132, "bader_charge_e": -1.35}, "N": {"coordination": 3.8, "bond_A": 2.129, "bader_charge_e": -1.73}}, "mean_stress_in_the_plane_GPa": -1.0}, "r²SCAN": {"a_b_c_A": [5.262, 5.053, 5.306], "angles_deg": [98.9, 90.1, 90.0]}, "PBEsol": {"a_b_c_A": [5.239, 5.036, 5.286], "angles_deg": [99.1, 90.1, 90.0]}, "LDA": {"a_b_c_A": [5.194, 4.999, 5.242], "angles_deg": [99.1, 90.1, 90.0]}, "gap_eV": {"r²SCAN+rVV10": 3.96, "r²SCAN": 4.02, "PBEsol": 3.54, "LDA": 3.5, "HSE06": 4.95}, "last_filled_and_first_empty_levels'_shifts_from_the_polar_phase_eV": {"HSE06": [-0.08, 0.22]}, "lowest_sites_found": [{"what": "N", "bonded_sites": ["Hf", "Hf", "Hf", "Zr"], "nearest_vacancy_A": 2.5}, {"what": "anion vacancy", "bonded_sites": ["Hf", "Hf", "Zr"]}, {"what": "N", "bonded_sites": ["Hf", "Hf", "Zr", "Zr"], "nearest_vacancy_A": 4.0}]}, "antipolar orthorhombic (Pbca)": {"search": "PET-MAD relaxed 18 starts, of which 18 kept this phase, and r²SCAN+rVV10 refined 2.", "r²SCAN+rVV10": {"a_b_c_A": [5.247, 5.042, 5.074], "angles_deg": [89.9, 90.2, 90.0], "volume_per_cation_site_A3": 33.56, "by_element": {"Hf": {"coordination": 6.7, "bond_A": 2.136, "bader_charge_e": 2.71}, "Zr": {"coordination": 6.8, "bond_A": 2.152, "bader_charge_e": 2.68}, "O": {"coordination": 3.4, "bond_A": 2.143, "bader_charge_e": -1.36}, "N": {"coordination": 3.8, "bond_A": 2.126, "bader_charge_e": -1.71}}, "mean_stress_in_the_plane_GPa": 1.5}, "r²SCAN": {"a_b_c_A": [5.262, 5.053, 5.088], "angles_deg": [89.8, 90.2, 90.0]}, "PBEsol": {"a_b_c_A": [5.239, 5.036, 5.067], "angles_deg": [89.8, 90.2, 90.0]}, "LDA": {"a_b_c_A": [5.194, 4.999, 5.026], "angles_deg": [89.9, 90.2, 90.0]}, "gap_eV": {"r²SCAN+rVV10": 3.65, "r²SCAN": 3.72, "PBEsol": 3.26, "LDA": 3.23, "HSE06": 4.63}, "last_filled_and_first_empty_levels'_shifts_from_the_polar_phase_eV": {"HSE06": [0.04, 0.03]}, "lowest_sites_found": [{"what": "N", "bonded_sites": ["Hf", "Hf", "Zr", "Zr"], "nearest_vacancy_A": 4.1}, {"what": "N", "bonded_sites": ["Hf", "Hf", "Zr", "Zr"], "nearest_vacancy_A": 2.5}, {"what": "anion vacancy", "bonded_sites": ["Hf", "Hf", "Zr"]}]}, "tetragonal (P4₂/nmc)": {"search": "PET-MAD relaxed 17 starts, of which 17 kept this phase, and r²SCAN+rVV10 refined 1.", "r²SCAN+rVV10": {"a_b_c_A": [5.247, 5.042, 5.082], "angles_deg": [88.7, 90.2, 90.0], "volume_per_cation_site_A3": 33.6, "by_element": {"Hf": {"coordination": 6.4, "bond_A": 2.127, "bader_charge_e": 2.72}, "Zr": {"coordination": 6.4, "bond_A": 2.15, "bader_charge_e": 2.68}, "O": {"coordination": 3.2, "bond_A": 2.138, "bader_charge_e": -1.36}, "N": {"coordination": 3.8, "bond_A": 2.161, "bader_charge_e": -1.76}}, "mean_stress_in_the_plane_GPa": 1.2, "rms_shift_from_the_pure_phase_A": 0.2, "share_of_Hf_and_Zr_with_eight_bonds_of_those_that_vacancies_allow": 0.71}, "r²SCAN": {"a_b_c_A": [5.262, 5.053, 5.099], "angles_deg": [88.8, 90.4, 90.0]}, "PBEsol": {"a_b_c_A": [5.239, 5.036, 5.075], "angles_deg": [88.6, 90.2, 90.0]}, "LDA": {"a_b_c_A": [5.194, 4.999, 5.021], "angles_deg": [89.0, 90.1, 90.0]}, "gap_eV": {"r²SCAN+rVV10": 4.17, "r²SCAN": 4.19, "PBEsol": 3.7, "LDA": 3.69, "HSE06": 5.18}, "last_filled_and_first_empty_levels'_shifts_from_the_polar_phase_eV": {"HSE06": [0.12, 0.66]}, "lowest_sites_found": [{"what": "N", "bonded_sites": ["Hf", "Hf", "Zr", "Zr"], "nearest_vacancy_A": 2.6}, {"what": "anion vacancy", "bonded_sites": ["Hf", "Hf", "Hf", "Zr"]}, {"what": "N", "bonded_sites": ["Hf", "Hf", "Zr", "Zr"], "nearest_vacancy_A": 2.6}]}, "best-oriented polar": {"search": "PET-MAD relaxed 18 starts, of which 18 kept this phase, and r²SCAN+rVV10 refined 2.", "r²SCAN+rVV10": {"a_b_c_A": [5.247, 5.042, 5.082], "angles_deg": [90.0, 89.8, 90.0], "volume_per_cation_site_A3": 33.61, "by_element": {"Hf": {"coordination": 6.7, "bond_A": 2.134, "bader_charge_e": 2.72}, "Zr": {"coordination": 6.6, "bond_A": 2.144, "bader_charge_e": 2.67}, "O": {"coordination": 3.4, "bond_A": 2.138, "bader_charge_e": -1.36}, "N": {"coordination": 3.8, "bond_A": 2.131, "bader_charge_e": -1.71}}, "mean_stress_in_the_plane_GPa": 0.0}, "r²SCAN": {"a_b_c_A": [5.262, 5.053, 5.095], "angles_deg": [90.0, 89.8, 90.0]}, "PBEsol": {"a_b_c_A": [5.239, 5.036, 5.074], "angles_deg": [90.0, 89.8, 90.0]}, "LDA": {"a_b_c_A": [5.194, 4.999, 5.032], "angles_deg": [90.0, 89.8, 90.0]}, "gap_eV": {"r²SCAN+rVV10": 3.68, "r²SCAN": 3.73, "PBEsol": 3.3, "LDA": 3.28, "HSE06": 4.65}, "last_filled_and_first_empty_levels'_shifts_from_the_polar_phase_eV": {"HSE06": [0.0, 0.0]}}, "non-polar orthorhombic (Pbcn)": {"not_found": "It wasn't found without stress, so it wasn't tried as a film."}}, "r²SCAN+rVV10_structure_of_the_polar_phase": {"cell_A": [[10.495, 0.0, 0.0], [0.0, 10.083, 0.0], [0.037, -0.002, 10.163]], "fractional_positions": {"Hf": "0.0187 0.0097 0.0010; 0.0165 0.0093 0.4992; 0.9878 0.2447 0.7509; 0.0149 0.5096 0.4995; 0.9837 0.7409 0.2500; 0.2647 0.2437 0.5006; 0.2683 0.7419 0.4989; 0.4818 0.2446 0.2454; 0.4876 0.2333 0.7466; 0.5143 0.5072 0.0009; 0.5162 0.5066 0.4998; 0.4849 0.7417 0.2503; 0.7497 0.0171 0.7576; 0.7665 0.2450 0.0025; 0.7608 0.2360 0.5078; 0.7647 0.7414 0.9991", "Zr": "0.9832 0.2434 0.2537; 0.0148 0.5091 0.0003; 0.9824 0.7412 0.7495; 0.2333 0.0078 0.2480; 0.2343 0.0081 0.7469; 0.2677 0.2421 0.9964; 0.2345 0.5099 0.2506; 0.2349 0.5078 0.7483; 0.2660 0.7392 0.9998; 0.5169 0.0103 0.9993; 0.5116 0.0201 0.4849; 0.4735 0.7213 0.7630; 0.7361 0.0091 0.2492; 0.7335 0.5085 0.2515; 0.7331 0.5072 0.7504; 0.7633 0.7425 0.4982", "O": "0.1338 0.1440 0.1244; 0.1153 0.1446 0.3763; 0.1333 0.1461 0.6248; 0.1179 0.1443 0.8740; 0.0646 0.4114 0.1833; 0.1814 0.4115 0.4326; 0.0622 0.4124 0.6788; 0.1813 0.4083 0.9306; 0.1327 0.6446 0.1265; 0.1159 0.6469 0.3757; 0.1331 0.6483 0.6245; 0.1120 0.6448 0.8750; 0.0665 0.9084 0.1780; 0.1836 0.9111 0.4315; 0.0668 0.9091 0.6775; 0.1815 0.9092 0.9272; 0.3837 0.1063 0.1230; 0.3642 0.1117 0.3700; 0.3793 0.1048 0.6191; 0.3701 0.1036 0.8700; 0.3154 0.3410 0.1789; 0.4313 0.3415 0.4279; 0.3167 0.3359 0.6811; 0.4379 0.3346 0.9330; 0.3851 0.6061 0.1285; 0.3664 0.6077 0.3753; 0.3784 0.6008 0.6202; 0.3186 0.8403 0.1814; 0.4341 0.8408 0.4287; 0.3335 0.8461 0.6742; 0.4308 0.8446 0.9269; 0.6344 0.1457 0.1256; 0.6157 0.1512 0.3706; 0.6228 0.1481 0.8793; 0.5655 0.4117 0.1828; 0.6836 0.4087 0.4355; 0.5661 0.4061 0.6785; 0.6844 0.4115 0.9334; 0.6333 0.6463 0.1266; 0.6147 0.6421 0.3762; 0.6276 0.6475 0.6274; 0.6192 0.6420 0.8795; 0.5677 0.9102 0.1774; 0.6773 0.9076 0.4267; 0.6761 0.9041 0.9148; 0.8847 0.1063 0.1272; 0.8635 0.1054 0.3806; 0.8906 0.1077 0.6289; 0.8722 0.1106 0.8803; 0.8156 0.3409 0.1805; 0.9302 0.3404 0.4347; 0.8127 0.3342 0.6862; 0.9333 0.3421 0.9298; 0.8827 0.6083 0.1249; 0.8674 0.6066 0.3749; 0.8810 0.6058 0.6249; 0.8644 0.6084 0.8753; 0.8169 0.8413 0.1764; 0.9314 0.8428 0.4273; 0.8060 0.8434 0.6765; 0.9279 0.8465 0.9263", "N": "0.3670 0.6012 0.8759; 0.6282 0.1128 0.6289"}}, "run_times": ["one phase's search with PET-MAD, and its r²SCAN+rVV10 relaxations in our DFT code, 10 runs (95 atoms): 649 to 4,500 s each on 8 vCPUs (AMD EPYC, Intel Xeon).", "tighter r²SCAN+rVV10 relaxations of the phases in our DFT code, 6 runs (95 atoms): 57 to 100 s each on 8 vCPUs (AMD EPYC, AMD EPYC 9755).", "one phase's r²SCAN+rVV10 relaxations in our DFT code as a clamped film, with starts and steps from PET-MAD, 5 runs (95 atoms): 161 to 391 s each on 8 vCPUs (AMD EPYC, AMD EPYC 9755, Intel Xeon).", "r²SCAN+rVV10 single points in our DFT code, with a search for lower electronic states and Bader charges (95 atoms): 1,755 s on 8 vCPUs (AMD EPYC 9755).", "the phases, bands and saddle relaxed again in r²SCAN, in our DFT code, with steps from PET-MAD (95 atoms): 3,382 s on 8 vCPUs (AMD EPYC 9755).", "tighter r²SCAN relaxations of the phases in our DFT code (95 atoms): 375 s on 8 vCPUs (AMD EPYC 9755).", "r²SCAN single points in our DFT code, with a search for lower electronic states (95 atoms): 1,029 s on 8 vCPUs (AMD EPYC 9755).", "the phases, bands and saddle relaxed again in PBEsol, in our DFT code, with steps from PET-MAD (95 atoms): 2,017 s on 8 vCPUs (AMD EPYC 9755).", "tighter PBEsol relaxations of the phases in our DFT code (95 atoms): 224 s on 8 vCPUs (AMD EPYC 9755).", "PBEsol single points in our DFT code, with a search for lower electronic states (95 atoms): 260 s on 8 vCPUs (AMD EPYC 9755).", "the phases, bands and saddle relaxed again in LDA, in our DFT code, with steps from PET-MAD (95 atoms): 2,297 s on 8 vCPUs (AMD EPYC 9755).", "tighter LDA relaxations of the phases in our DFT code (95 atoms): 232 s on 8 vCPUs (AMD EPYC 9755).", "LDA single points in our DFT code, with a search for lower electronic states (95 atoms): 210 s on 8 vCPUs (AMD EPYC 9755).", "HSE06 single points in our DFT code, with a search for lower electronic states (95 atoms): 73 s on one H100."]}